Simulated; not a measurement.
{"material": "amorphous Al₀.₈Ga₀.₂O₁.₅ on monolayer MoSe₂", "family": "amorphous insulators on monolayer channels", "design": {"channel": "MoSe2", "host": "Al", "guest": "Ga", "share": 0.2, "nitrogen": 0}, "what": "one cell of amorphous Al₀.₈Ga₀.₂O₁.₅", "formula": "Al40Ga10O75", "method": "Quenched from the melt with the learned potential PET-MAD, which also gave the vibrations, and relaxed with its cell in r²SCAN (our DFT code). The gap with vibrations is from one snapshot, so its difference from the gap at rest is noisy. A gap is at Γ. It passes over one filled level for every 20 anions, and up to as many empty ones that are spread over fewer than ten atoms. Our DFT code is version 0.2.0, and VASP is version 6.6.1, in our patched build r10. PET-MAD gives forces in two ways, as the gradient of its energy and by a quicker direct prediction, which needn't agree with it. This cell was quenched with the gradient, and the glasses in the method's own check against measurements with the direct forces. The optical permittivity is from r²SCAN in VASP.", "check_against_measurements": {"summary": "This method failed its check, against 20 barriers for holes by photoemission on MoS₂ and WS₂ of one or more layers. A change of insulator was 1.31 eV off (root mean square), where 0.5 was allowed and predicting no change gives 1.28. The values were 1.0 eV off, and the worst, one each of TiO₂ and ZnO, 2.5 eV. Three changes of channel on silica were 0.95 eV off, against 0.57. Six conduction edges by internal photoemission were from 0.4 eV too low to 1.4 eV too high. These figures are from before hydrogen was tethered to the anions in the melt. The channel's gap, which the barrier for electrons subtracts, is unchecked, as are the density, the permittivity and the bonds.", "properties": {}}, "caveats": ["By our own rule, a cell is partly crystallised if its cations' strongest Bragg peak is over half a perfect crystal's. Glassy ones have 0.15 to 0.4 of it, and some lie between.", "The hybrid's gaps of these glasses can miss those of real films by about 2 eV either way. Silica's is 9.9 eV against a measured 8.9 (Afanas'ev and Stesmans, 2000)."], "quench_ps": 13.8, "partly_crystallised": false, "density_g_cm3": 3.188, "optical_permittivity_zz": 2.676, "gap_ev": {"r2scan": 3.69, "hse06": 4.805, "dielectric_dependent_pbe0": 6.784, "dielectric_dependent_pbe0_with_vibrations": 6.461}, "cations": {"Al": {"anions_around": 4.475, "median_bond_angstrom": 1.807}, "Ga": {"anions_around": 4.3, "median_bond_angstrom": 1.885}}, "largest_force_left_ev_angstrom": 0.026, "structure_from_learned_potential": {"lattice_angstrom": [[11.588, 0.0, 0.0], [0.0, 11.588, 0.0], [0.0, 0.0, 11.588]], "sites_fractional": [["Al", 0.3893, 0.9307, 0.6291], ["O", 0.5731, 0.1036, 0.1242], ["O", 0.1159, 0.7942, 0.4958], ["O", 0.3819, 0.2369, 0.2135], ["Al", 0.1512, 0.7874, 0.6481], ["Al", 0.8717, 0.2191, 0.9404], ["O", 0.3209, 0.488, 0.5216], ["Ga", 0.1446, 0.0088, 0.7395], ["Al", 0.6077, 0.2105, 0.0264], ["Al", 0.9783, 0.2052, 0.7401], ["Al", 0.8186, 0.0643, 0.1236], ["O", 0.4794, 0.407, 0.7033], ["O", 0.2808, 0.9276, 0.3518], ["O", 0.23, 0.4064, 0.3266], ["O", 0.214, 0.4433, 0.7484], ["Al", 0.9529, 0.5871, 0.1055], ["Al", 0.6447, 0.9463, 0.5517], ["O", 0.7535, 0.1666, 0.0242], ["Al", 0.0224, 0.7046, 0.3874], ["Al", 0.9673, 0.8641, 0.0065], ["O", 0.9209, 0.8434, 0.3786], ["Al", 0.9313, 0.4459, 0.8595], ["O", 0.3119, 0.2362, 0.8284], ["O", 0.7151, 0.7689, 0.0846], ["O", 0.9397, 0.6299, 0.27], ["O", 0.5351, 0.8701, 0.6345], ["O", 0.8207, 0.3256, 0.2008], ["Ga", 0.4707, 0.5946, 0.8616], ["O", 0.0972, 0.6952, 0.766], ["O", 0.0114, 0.4563, 0.1577], ["Ga", 0.2984, 0.5347, 0.2597], ["O", 0.0563, 0.0137, 0.3983], ["O", 0.2404, 0.1627, 0.3782], ["Al", 0.9869, 0.3086, 0.1844], ["O", 0.2257, 0.0204, 0.8723], ["O", 0.8841, 0.4502, 0.483], ["O", 0.6001, 0.205, 0.3143], ["O", 0.2639, 0.6733, 0.6364], ["O", 0.6164, 0.413, 0.3594], ["Al", 0.2278, 0.9642, 0.0185], ["Al", 0.3736, 0.0956, 0.8725], ["O", 0.8231, 0.2225, 0.4274], ["O", 0.8428, 0.9462, 0.0333], ["Ga", 0.7289, 0.2977, 0.3313], ["Al", 0.3225, 0.6786, 0.0164], ["Al", 0.4289, 0.9414, 0.4023], ["Ga", 0.8022, 0.7546, 0.4435], ["Al", 0.0669, 0.102, 0.113], ["Al", 0.7528, 0.8423, 0.9642], ["Al", 0.5128, 0.4957, 0.0921], ["O", 0.4678, 0.6409, 0.0245], ["O", 0.0372, 0.9123, 0.6623], ["O", 0.3098, 0.6364, 0.8704], ["O", 0.528, 0.6327, 0.4978], ["O", 0.5107, 0.1998, 0.9092], ["O", 0.9777, 0.5629, 0.9469], ["Al", 0.9628, 0.6658, 0.8324], ["O", 0.424, 0.4478, 0.2119], ["O", 0.7183, 0.6787, 0.335], ["Al", 0.7159, 0.6596, 0.1782], ["Al", 0.8995, 0.0017, 0.3396], ["O", 0.3665, 0.0358, 0.0161], ["O", 0.0967, 0.35, 0.5508], ["O", 0.909, 0.5484, 0.7417], ["O", 0.9669, 0.208, 0.0565], ["Al", 0.5397, 0.8693, 0.7877], ["Al", 0.7637, 0.4052, 0.0828], ["O", 0.2396, 0.6122, 0.1298], ["Al", 0.3428, 0.1784, 0.4894], ["Al", 0.4055, 0.3759, 0.5779], ["O", 0.1314, 0.7684, 0.2887], ["O", 0.6789, 0.0792, 0.6057], ["O", 0.8973, 0.1233, 0.8311], ["O", 0.6529, 0.8892, 0.872], ["Ga", 0.3696, 0.645, 0.5167], ["O", 0.2476, 0.9051, 0.6704], ["Ga", 0.6031, 0.5701, 0.3659], ["O", 0.9204, 0.6739, 0.5135], ["Al", 0.2417, 0.7915, 0.3954], ["Al", 0.4914, 0.3197, 0.3036], ["O", 0.1991, 0.0326, 0.1664], ["Ga", 0.4154, 0.094, 0.1503], ["Ga", 0.4449, 0.3287, 0.8355], ["O", 0.3069, 0.2616, 0.6086], ["O", 0.891, 0.7861, 0.8936], ["Al", 0.204, 0.2943, 0.7196], ["O", 0.7155, 0.585, 0.6111], ["Al", 0.8583, 0.5556, 0.5918], ["Al", 0.179, 0.4472, 0.471], ["O", 0.536, 0.7002, 0.7616], ["Al", 0.2407, 0.2682, 0.2659], ["O", 0.9535, 0.0573, 0.2066], ["Al", 0.1828, 0.0325, 0.3199], ["O", 0.5891, 0.581, 0.2005], ["O", 0.3191, 0.6581, 0.3602], ["O", 0.0097, 0.3273, 0.8209], ["O", 0.714, 0.8087, 0.5597], ["Al", 0.9554, 0.312, 0.4904], ["O", 0.7993, 0.5516, 0.1051], ["O", 0.8696, 0.0067, 0.4965], ["Al", 0.6164, 0.6941, 0.6163], ["O", 0.6152, 0.364, 0.0815], ["O", 0.0172, 0.737, 0.0808], ["O", 0.0013, 0.3283, 0.3404], ["O", 0.2512, 0.8125, 0.0492], ["Al", 0.2177, 0.5895, 0.7571], ["O", 0.5879, 0.9544, 0.4124], ["O", 0.4597, 0.9995, 0.2655], ["O", 0.4342, 0.2954, 0.4455], ["Al", 0.8038, 0.1332, 0.5513], ["O", 0.8243, 0.3707, 0.9442], ["O", 0.374, 0.8188, 0.497], ["Al", 0.6066, 0.0528, 0.2809], ["O", 0.4335, 0.9817, 0.7804], ["O", 0.3978, 0.0422, 0.5225], ["O", 0.7571, 0.0263, 0.261], ["O", 0.9039, 0.2296, 0.6144], ["Al", 0.0038, 0.9223, 0.5108], ["O", 0.1189, 0.1601, 0.7033], ["Ga", 0.9746, 0.4874, 0.3348], ["Al", 0.1526, 0.7409, 0.1468], ["O", 0.0704, 0.9711, 0.0154], ["O", 0.0968, 0.5636, 0.4156], ["O", 0.127, 0.2357, 0.1763], ["O", 0.4762, 0.4526, 0.9341]]}, "structure_after_r2scan": {"lattice_angstrom": [[12.008, 0.104, 0.081], [0.104, 11.429, -0.132], [0.081, -0.132, 11.301]], "sites_fractional": [["Al", 0.3861, 0.9252, 0.6357], ["O", 0.5797, 0.0951, 0.1201], ["O", 0.1154, 0.797, 0.4949], ["O", 0.3848, 0.2384, 0.2154], ["Al", 0.1511, 0.7894, 0.6494], ["Al", 0.871, 0.2077, 0.942], ["O", 0.3147, 0.4917, 0.5174], ["Ga", 0.145, 0.0095, 0.7464], ["Al", 0.6115, 0.2068, 0.0232], ["Al", 0.9877, 0.2063, 0.7301], ["Al", 0.8089, 0.0553, 0.13], ["O", 0.4616, 0.4261, 0.72], ["O", 0.2812, 0.9288, 0.3528], ["O", 0.2294, 0.4062, 0.3198], ["O", 0.2205, 0.4481, 0.7523], ["Al", 0.9536, 0.5872, 0.1023], ["Al", 0.6388, 0.9522, 0.56], ["O", 0.7556, 0.1614, 0.0255], ["Al", 0.0222, 0.7084, 0.3846], ["Al", 0.9655, 0.8605, 0.0007], ["O", 0.9231, 0.8485, 0.3792], ["Al", 0.944, 0.4382, 0.8516], ["O", 0.3068, 0.2341, 0.8398], ["O", 0.7126, 0.7701, 0.0792], ["O", 0.94, 0.6342, 0.2673], ["O", 0.5335, 0.8698, 0.6382], ["O", 0.822, 0.3296, 0.1979], ["Ga", 0.4659, 0.5757, 0.847], ["O", 0.0982, 0.6943, 0.7668], ["O", 0.0129, 0.456, 0.1541], ["Ga", 0.3021, 0.5317, 0.2562], ["O", 0.0555, 0.0184, 0.4016], ["O", 0.2424, 0.1642, 0.3797], ["Al", 0.9918, 0.3071, 0.1782], ["O", 0.2234, 0.0264, 0.8803], ["O", 0.8819, 0.4537, 0.4737], ["O", 0.6009, 0.2059, 0.3134], ["O", 0.2623, 0.6769, 0.6341], ["O", 0.6171, 0.4124, 0.3657], ["Al", 0.2225, 0.9621, 0.0238], ["Al", 0.3662, 0.0908, 0.8811], ["O", 0.8219, 0.2181, 0.4225], ["O", 0.8424, 0.9421, 0.0303], ["Ga", 0.7288, 0.2979, 0.3285], ["Al", 0.331, 0.6783, 0.0157], ["Al", 0.425, 0.9429, 0.4059], ["Ga", 0.8055, 0.7607, 0.4432], ["Al", 0.059, 0.096, 0.1124], ["Al", 0.7549, 0.839, 0.9558], ["Al", 0.5165, 0.4976, 0.0933], ["O", 0.4706, 0.6412, 0.0246], ["O", 0.0406, 0.9128, 0.6697], ["O", 0.3174, 0.6381, 0.8658], ["O", 0.5261, 0.6332, 0.4981], ["O", 0.5056, 0.1938, 0.9137], ["O", 0.9828, 0.5575, 0.9415], ["Al", 0.966, 0.6599, 0.8262], ["O", 0.4345, 0.4512, 0.2212], ["O", 0.7215, 0.6806, 0.335], ["Al", 0.7187, 0.6608, 0.1741], ["Al", 0.8992, 0.0097, 0.3468], ["O", 0.3586, 0.0326, 0.0265], ["O", 0.091, 0.3564, 0.5449], ["O", 0.9111, 0.5425, 0.7349], ["O", 0.9733, 0.2089, 0.0485], ["Al", 0.537, 0.8605, 0.7957], ["Al", 0.7686, 0.4052, 0.0754], ["O", 0.2445, 0.6073, 0.1239], ["Al", 0.338, 0.1816, 0.4966], ["Al", 0.3908, 0.3844, 0.5893], ["O", 0.131, 0.7679, 0.2842], ["O", 0.6808, 0.0872, 0.6086], ["O", 0.9068, 0.1258, 0.8207], ["O", 0.6571, 0.8867, 0.8623], ["Ga", 0.371, 0.6487, 0.514], ["O", 0.2465, 0.9049, 0.6743], ["Ga", 0.6093, 0.5718, 0.3664], ["O", 0.9201, 0.6808, 0.516], ["Al", 0.2377, 0.792, 0.3914], ["Al", 0.4927, 0.3214, 0.3135], ["O", 0.1804, 0.0203, 0.1704], ["Ga", 0.428, 0.0949, 0.1492], ["Ga", 0.4331, 0.3239, 0.8475], ["O", 0.2987, 0.2693, 0.6181], ["O", 0.8902, 0.7803, 0.8872], ["Al", 0.1935, 0.2988, 0.7349], ["O", 0.7168, 0.5909, 0.6047], ["Al", 0.856, 0.5599, 0.5872], ["Al", 0.1758, 0.4507, 0.4679], ["O", 0.5351, 0.6946, 0.7621], ["Al", 0.2421, 0.2641, 0.26], ["O", 0.9414, 0.0638, 0.2065], ["Al", 0.1807, 0.0328, 0.3255], ["O", 0.6001, 0.5777, 0.1974], ["O", 0.3173, 0.6602, 0.357], ["O", 0.0389, 0.3304, 0.8045], ["O", 0.7118, 0.8151, 0.5592], ["Al", 0.9559, 0.3159, 0.4862], ["O", 0.8055, 0.5532, 0.0976], ["O", 0.8765, 0.0129, 0.5086], ["Al", 0.6151, 0.6991, 0.614], ["O", 0.6255, 0.3637, 0.0697], ["O", 0.0196, 0.7346, 0.0746], ["O", 0.0005, 0.3242, 0.3351], ["O", 0.2491, 0.809, 0.045], ["Al", 0.2207, 0.5949, 0.758], ["O", 0.5797, 0.958, 0.4204], ["O", 0.4615, 0.0013, 0.2689], ["O", 0.4325, 0.2961, 0.4569], ["Al", 0.8034, 0.1403, 0.5568], ["O", 0.8381, 0.3633, 0.9347], ["O", 0.3747, 0.8203, 0.5], ["Al", 0.6055, 0.0487, 0.289], ["O", 0.4274, 0.97, 0.7927], ["O", 0.3917, 0.044, 0.5327], ["O", 0.7529, 0.0184, 0.2702], ["O", 0.9025, 0.2412, 0.6144], ["Al", 0.0049, 0.9262, 0.5162], ["O", 0.123, 0.1564, 0.6943], ["Ga", 0.9752, 0.4881, 0.3303], ["Al", 0.1521, 0.7349, 0.1384], ["O", 0.0655, 0.9665, 0.0076], ["O", 0.0931, 0.5657, 0.4118], ["O", 0.1289, 0.2298, 0.1726], ["O", 0.4643, 0.4462, 0.9472]]}, "run_times": ["r²SCAN and HSE06 on the channel in our DFT code, 2 runs (3 to 12 atoms): 10 to 58 s each on 16 vCPUs (AMD EPYC).", "melt and quench of the film with PET-MAD, 16 runs (162 atoms): 1,390 to 3,641 s each on 4 vCPUs (AMD EPYC, Intel Xeon).", "relaxation of the sheet on the film with PET-MAD and D3, 16 runs (198 atoms): 428 to 922 s each on 4 vCPUs (AMD EPYC, Intel Xeon).", "r²SCAN+rVV10 relaxation of the stack in our DFT code, 16 runs (198 atoms): 62 to 133 s each on 16 vCPUs (AMD EPYC).", "melt, quench and vibrations of the glass with PET-MAD, on its energy's gradient, 6 runs (125 atoms): 4,374 to 4,922 s each on 4 vCPUs (AMD EPYC).", "r²SCAN relaxation of the glass in our DFT code, 6 runs (125 atoms): 120 to 239 s each on 16 vCPUs (AMD EPYC, Intel Xeon).", "levels of the glass in our DFT code, once with HSE06 and twice with dielectric-dependent PBE0, 6 runs (125 atoms): 197 to 391 s each on 16 vCPUs (AMD EPYC, Intel Xeon)."]}